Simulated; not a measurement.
{"property": "core-level binding energies and their shifts (XPS)", "surface": "bare InP(110)", "species": "ClF3 (chlorine trifluoride), after a reaction on the surface. It is split into Cl (bonded to the surface's In and P), 2 × F (bonded to the surface's In) and F (bonded to the surface's P). Within the adsorbate 3 Cl–F bonds opened. Within the slab 2 In–P bonds opened.", "structure_from": "r²SCAN+rVV10 in our DFT code relaxed it, after a search with a learned potential. That search was for the whole adsorbate and met this product on the way, so other products may lie lower, and the barrier to it wasn't calculated. In that functional it lies at -8.84 eV from the clean slab and the free adsorbate.", "series": ["Core levels of the products of the adsorption of fluorinating gases on bare InP(110), changing the gas", "Core levels of the products of the adsorption of the compounds MF3 on bare InP(110), changing the central atom M", "Core levels of the products of the adsorption of ClF3 on the bare (110) faces of zinc-blende semiconductors, changing the compound"], "slab": "The slab was cut from the bulk crystal, with 5 atomic layers and a bare, relaxed back. The lowest 2 are held. Here its cell has 30 In, 30 P, Cl and 3 F in all, on 1.47 nm², which makes 0.68 of the added species per nm².", "definition": "A binding energy is the energy that takes one electron out of that atom's core shell, with the other electrons relaxed and the nuclei held, as in the main line of an X-ray photoelectron spectrum (XPS). It counts from the clean face's vacuum level, with the substrate's own lines held where they are on the clean face, as spectra are aligned in practice. A measured spectrum counts from the sample's Fermi level, and so lies several eV lower, so it's the distances between the lines here, the substrate's included, that compare with one. A shift is this line less the other, so that a positive one is a higher binding energy. Its initial-state part is the change in the depth of the shell's Kohn–Sham level without a hole, and its final-state part is the rest, which is negative where the hole is better screened. Satellites, multiplets and vibrations are left out.", "method": "Plane-wave PAW DFT in VASP 6.6.1, in r²SCAN, HSE06 and PBEsol, all on that one structure, with a cutoff of 450 eV, real-space projectors, Gaussian smearing of 0.05 eV, a shifted 2×2 mesh, and the Coulomb kernel cut off across the vacuum. The PAW files are In_d, P_GW, Cl_GW and F. Each energy is the difference of two self-consistent total energies, with and without the hole (ΔSCF). The hole is spherical and has no spin, and the rest of the core is frozen. The runs have no spin. The electron leaves the slab. Our own classical correction turns the thin slab, with a hole in every cell, into a thick solid with one hole. It treats the hole as a charge in a layered dielectric (after Komsa and Pasquarello, Phys. Rev. Lett. 110, 095505, 2013), whose permittivity is the slab's own answer to a field in r²SCAN. With a hole the bands' fillings are held, with few or no empty bands, so VASP's warnings of too few bands and of their order are expected. The energy is minimised until a step gains under 3 meV, or for at most 16 steps (twice, if those still gain over 30), in PBEsol from the ground state's orbitals, and then in each other functional from the last one's. That aims at the state which grows out of the ground state, though where the hole pulls an empty level down, electrons can drift into it. HSE06 took one point of that mesh, plus r²SCAN's change from there to the whole mesh. Charges are Bader's, from critic2, and count the hole's own. They're only a rough guide to a shift, since a hole makes its atom's basin swell, and the border between two atoms of one element moves easily. So a species' gain of Bader electrons overstates what the hole draws from the slab, most of all where its atom is bonded to the surface. A bond here is a distance within about 0.4 Å of the sum of two covalent radii.", "scale": "The calculation gives only differences, so each functional is made to match one measured line of each element, which no shift depends on: Cl 2p3/2 at 207.39 eV in HCl gas (as given by Beach, 1985); F 1s at 694.31 eV in HF gas (as given by Beach, 1985); In 3d5/2 at 443.9 eV from the Fermi level in indium (as given by the X-Ray Data Booklet), with HSE06 made to match r²SCAN on InMe3 gas instead; P 2p3/2 at 137.04 eV in PH3 gas (our estimate from the 136.87 eV of Perry et al., 1974, on a later calibration). ", "known_errors": "Our lab check was on bare and ended faces of Si, Ge, diamond and SiC, small organic molecules on Si and Ge, and bare III–V faces. r²SCAN missed 31 measured shifts between two lines of one element in one sample by 0.12 eV on average, or 25% of their mean size (HSE06 by 0.12 eV and PBEsol by 0.14 eV), and by 0.6 at most, and had the right sign in 24 of the 25 of 0.2 eV or more. It missed 6 distances between lines of unlike elements by 0.17 eV on average, or 0.06% (HSE06 by 0.16 eV and PBEsol by 0.24 eV), and by 0.3 at most. In a change of those from one species or surface to another it missed by 0.23 eV, or 25% of the changes' mean size. That met our own marks. It had no case like this one, with such a species on this sort of substrate, so these values' errors may be larger. The scale of In is set in a metallic crystal, and carries over to other materials less well. On such scales r²SCAN's binding energies of gases were off from measurements by -0.1 to +0.1 eV for Sn, -1.2 to -0.3 eV for Ti, -1.1 to -0.3 eV for Cr, +0.3 to +0.4 eV for Fe and +0.2 to +0.9 eV for Co (at most 0.3%), and no other element was tested. A distance between such a line and another element's has that error too, and shifts between like compounds should be surer. On the molecules by which we chose the PAW files, r²SCAN's shifts differed on average from those of all-electron PySCF, whose whole core relaxes, by 0.09 eV for Cl (3%; 7 molecules; 0.03 eV in the final-state part alone), 0.03 eV for F (3%; 8 molecules; 0.01 eV in the final-state part alone), 0.04 eV for In (2%; 3 molecules; 0.08 eV in the final-state part alone) and 0.25 eV for P (7%; 6 molecules; 0.10 eV in the final-state part alone). In tests on a few insulators and semiconductors, a line moved by 0.03 eV on average and 0.16 at most with the holes twice as far apart, at the same coverage (21 holes, in PBEsol); by 0.03 eV on average and 0.10 at most with a thicker slab (9 holes, in PBEsol); by 0.01 eV on average and 0.08 at most with a finer k-mesh (15 holes, in PBEsol); by 0.03 eV on average and 0.13 at most with a cutoff of 600 eV and exact projectors (9 holes, in r²SCAN). Between our thin slabs of one compound, the distance of the substrate's own lines from each other varies by up to about 0.4 eV (0.7 in SrTiO₃). No shift of a surface species from a free molecule was checked against measurements, and such a one also has the error of the face's vacuum level. The lines are for this coverage, and include the field of the species in the other cells. In three PBEsol tests outside metals, a quarter of the coverage moved a line by 0.14 to 0.37 eV, or 14 to 27% of the species' change to the vacuum level. A line also depends on its structure: bonds 0.02 Å shorter moved one molecule's Hf 4f by 0.22 eV.", "substrate": {"about": "Its own lines are of a hole on one atom near the clean slab's middle, which is only 4 Å under its outermost atoms, moved by their initial-state shifts to the mean of that element's atoms there.", "binding_energy_eV": {"In 3d5/2": {"r²SCAN": 449.21, "HSE06": 449.18, "PBEsol": 449.12}, "P 2p3/2": {"r²SCAN": 133.32, "HSE06": 133.34, "PBEsol": 133.51}}, "electronic_permittivity_in_the_slab's_middle_in_r²SCAN": 9.8, "change_of_the_vacuum_level_from_the_clean_face's_in_r²SCAN_eV": 0.03}, "lines": [{"line": "Cl 2p3/2", "atom": "Cl1", "which_is": "Cl, bonded to P and In of the surface", "atoms_like_it_with_itself": 1, "bond_lengths_ang": {"surface P": [2.16], "surface In": [2.73]}, "height_over_the_clean_face's_outermost_heavy_atom_ang": 1.4, "binding_energy_eV": {"r²SCAN": 204.91, "HSE06": 204.85, "PBEsol": 204.81}, "shifts": [{"from": "free ClF3's Cl bonded to 3 F", "eV": {"r²SCAN": -7.88, "HSE06": -8.26, "PBEsol": -7.76}, "initial-state_part_in_r²SCAN_eV": -4.97, "final-state_part_in_r²SCAN_eV": -2.91}], "in_r²SCAN": {"bader_charge_without_and_with_the_hole_e": [-0.55, 0.05], "species'_gain_of_bader_electrons_with_the_hole": 0.37, "correction_for_the_hole's_images_already_included_eV": 2.21}}, {"line": "F 1s", "atom": "F2", "which_is": "F, bonded to 2 In of the surface", "atoms_like_it_with_itself": 2, "bond_lengths_ang": {"surface In": [2.14, 2.15]}, "height_over_the_clean_face's_outermost_heavy_atom_ang": -0.9, "binding_energy_eV": {"r²SCAN": 689.02, "HSE06": 688.86, "PBEsol": 688.9}, "shifts": [{"from": "free ClF3's F bonded to Cl (the mean of 3 such atoms, at 693.16 eV in r²SCAN, which lie from 692.35 to 694.77)", "eV": {"r²SCAN": -4.14, "HSE06": -4.25, "PBEsol": -4.27}, "initial-state_part_in_r²SCAN_eV": -2.12, "final-state_part_in_r²SCAN_eV": -2.02}], "in_r²SCAN": {"bader_charge_without_and_with_the_hole_e": [-0.79, -0.05], "species'_gain_of_bader_electrons_with_the_hole": 0.24, "correction_for_the_hole's_images_already_included_eV": 1.98}}, {"line": "F 1s", "atom": "F3", "which_is": "F, bonded to P of the surface", "atoms_like_it_with_itself": 1, "bond_lengths_ang": {"surface P": [1.61]}, "height_over_the_clean_face's_outermost_heavy_atom_ang": 2.8, "binding_energy_eV": {"r²SCAN": 691.25, "HSE06": 691.14, "PBEsol": 691.18}, "shifts": [{"from": "free ClF3's F bonded to Cl (the mean of 3 such atoms, at 693.16 eV in r²SCAN, which lie from 692.35 to 694.77)", "eV": {"r²SCAN": -1.91, "HSE06": -1.98, "PBEsol": -2.0}, "initial-state_part_in_r²SCAN_eV": -0.36, "final-state_part_in_r²SCAN_eV": -1.55}], "in_r²SCAN": {"bader_charge_without_and_with_the_hole_e": [-0.8, -0.04], "species'_gain_of_bader_electrons_with_the_hole": 0.15, "correction_for_the_hole's_images_already_included_eV": 2.36}}, {"line": "In 3d5/2", "atom": "In4", "which_is": "surface In bonded to 3 P, and to 2 F of the species", "atoms_like_it_with_itself": 1, "bond_lengths_ang": {"P": [2.54, 2.57, 2.57], "species F": [2.15, 2.2]}, "height_over_the_clean_face's_outermost_heavy_atom_ang": -2.4, "binding_energy_eV": {"r²SCAN": 449.42, "HSE06": 449.39, "PBEsol": 449.26}, "shifts": [{"from": "the substrate's own line", "eV": {"r²SCAN": 0.2, "HSE06": 0.21, "PBEsol": 0.14}, "initial-state_part_in_r²SCAN_eV": -0.15, "final-state_part_in_r²SCAN_eV": 0.35}], "in_r²SCAN": {"bader_charge_without_and_with_the_hole_e": [1.32, 1.54], "correction_for_the_hole's_images_already_included_eV": 1.91}}, {"line": "P 2p3/2", "atom": "P5", "which_is": "surface P bonded to In, and to F and Cl of the species", "atoms_like_it_with_itself": 1, "bond_lengths_ang": {"In": [2.63], "species F": [1.61], "species Cl": [2.16]}, "height_over_the_clean_face's_outermost_heavy_atom_ang": 1.8, "doubt": "Its energy was slow to settle, probably as electrons drifted into a level that the hole pulls down. So every functional's value may include some or all of that transfer, and a measured line may be split, or lie higher. ", "binding_energy_eV": {"r²SCAN": 136.57, "HSE06": 136.72, "PBEsol": 136.5}, "shifts": [{"from": "the substrate's own line", "eV": {"r²SCAN": 3.25, "HSE06": 3.38, "PBEsol": 2.99}, "initial-state_part_in_r²SCAN_eV": 2.28, "final-state_part_in_r²SCAN_eV": 0.97}], "in_r²SCAN": {"bader_charge_without_and_with_the_hole_e": [1.01, 0.84], "correction_for_the_hole's_images_already_included_eV": 2.12}}, {"line": "In 3d5/2", "atom": "In6", "which_is": "surface In bonded to 2 P, and to F and Cl of the species", "atoms_like_it_with_itself": 1, "bond_lengths_ang": {"P": [2.45, 2.46], "species F": [2.09], "species Cl": [2.73]}, "height_over_the_clean_face's_outermost_heavy_atom_ang": -0.7, "binding_energy_eV": {"r²SCAN": 449.9, "HSE06": 449.9, "PBEsol": 449.71}, "shifts": [{"from": "the substrate's own line", "eV": {"r²SCAN": 0.69, "HSE06": 0.72, "PBEsol": 0.59}, "initial-state_part_in_r²SCAN_eV": 0.34, "final-state_part_in_r²SCAN_eV": 0.35}], "in_r²SCAN": {"bader_charge_without_and_with_the_hole_e": [1.13, 1.32], "correction_for_the_hole's_images_already_included_eV": 1.99}}, {"line": "In 3d5/2", "atom": "In7", "which_is": "surface In bonded to 3 P, and to F of the species", "atoms_like_it_with_itself": 1, "bond_lengths_ang": {"P": [2.51, 2.54, 2.63], "species F": [2.14]}, "height_over_the_clean_face's_outermost_heavy_atom_ang": -0.3, "binding_energy_eV": {"r²SCAN": 449.36, "HSE06": 449.36, "PBEsol": 449.24}, "shifts": [{"from": "the substrate's own line", "eV": {"r²SCAN": 0.14, "HSE06": 0.18, "PBEsol": 0.12}, "initial-state_part_in_r²SCAN_eV": -0.2, "final-state_part_in_r²SCAN_eV": 0.34}], "in_r²SCAN": {"bader_charge_without_and_with_the_hole_e": [1.06, 1.23], "correction_for_the_hole's_images_already_included_eV": 2.04}}], "agreement_of_the_functionals": {"shifts_whose_sign_they_agree_on": 7, "shifts_whose_sign_they_disagree_on": 0, "their_mean_span": "0.19 eV, or 7% of the shifts' mean size"}, "clean_face's_top_atoms'_binding_energies_in_r²SCAN_eV": ["P bonded to 3 In, 0.0 Å deep: 133.15", "In bonded to 3 P, 0.7 Å deep: 449.51"], "structure": {"about": "In Å, with z along the outward normal. The atoms with lines are numbered, and the rest of the species and the slab's nearest atoms follow.", "cell_ang": [[12.486, 0.0, 0.0], [0.0, 11.772, 0.0], [0.0, 0.0, 22.0]], "atoms": ["Cl1 0.00 0.00 0.00", "F2 1.84 2.16 -2.31", "F3 2.39 0.79 1.32", "In4 0.97 3.39 -3.84", "P5 2.08 -0.46 0.35", "In6 -1.64 0.51 -2.13", "In7 3.18 0.59 -1.79", "F -0.59 1.99 -3.17", "P -3.32 2.10 -1.32", "P -1.12 -1.17 -3.86", "P 5.11 2.14 -1.37", "P 1.03 1.92 -5.91", "P 3.06 -0.98 -3.77", "P 3.06 4.87 -3.73", "P -1.08 4.93 -3.69", "In -3.13 3.37 -3.60", "In -1.08 0.48 -5.83"]}, "run_times": ["the ground state of a slab in VASP, in PBEsol and then r²SCAN, with its answer to a field (64 atoms): 2,601 s on 16 vCPUs (Intel Xeon).", "the ground state of a slab in VASP, in PBEsol and then r²SCAN and then HSE06 (64 atoms): 1,411 s on 16 vCPUs (AMD EPYC).", "a core hole of a slab in VASP, in PBEsol and then r²SCAN, 7 runs (64 atoms): 474 to 781 s each on 16 vCPUs (AMD EPYC, Intel Xeon).", "a core hole of a slab in VASP, in PBEsol and then r²SCAN and then HSE06, 7 runs (64 atoms): 1,040 to 1,405 s each on 16 vCPUs (AMD EPYC, Intel Xeon)."]}